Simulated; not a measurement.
{"formula": "Ba2TeBr2", "space_group": "P-3m1", "property": "refractive index and optical absorption", "method": {"name": "r²SCAN+rVV10 by independent particles, moved to HSE06's gap, without excitons, local fields, phonons or spin–orbit coupling", "program": "dft", "known_error": "In our tests on 54 crystals with direct gaps over 1.2 eV, it missed the refractive index measured below the gap by 3% on average, while Abbe numbers were about a quarter too high, and absorption near the edge was often only half the measured."}, "notes": ["If p, d or f levels of Te form a band edge, spin–orbit coupling mixes them, which can brighten a weak or forbidden transition, though not one that parity forbids.", "The onsets share the error of HSE06's gap. In our tests on 150 semiconductors to which it gave 1 to 4 eV, HSE06 missed the measured gap by 0.3 eV on average, and was up to about 1 eV too narrow in ionic ones.", "The remaining notes are on the crystal's structure and ground state.", "The gap in r²SCAN+rVV10 is typically 20 to 30% too narrow, by our tests.", "With spin–orbit coupling a gap in r²SCAN+rVV10 is usually too narrow, so it needn't be nearer the real one than the gap without."], "caution": "Some of these results are doubtful; see the notes after them.", "structure": {"cell": {"a": 5.181, "c": 8.539}, "sites": [["Ba", "2d", "1/3", "2/3", 0.2279], ["Te", "1a", 0, 0, 0], ["Br", "2d", "1/3", "2/3", 0.6278]], "relaxed_in": "r²SCAN+rVV10", "starting_structure": "a calculated one, made by putting other elements into a structure from the Materials Project or the Crystallography Open Database and relaxing it with the learned potential PET-OMat"}, "values": {"refractive_index_at_long_wavelengths": 2.02, "electronic_permittivity": 4.09, "refractive_index_at_589_nm": 2.11, "refractive_index_at_589_nm_by_polarisation": {"across c": 2.12, "along c": 2.08}, "birefringence_at_long_wavelengths": 0.036, "birefringence_at_589_nm": 0.047, "abbe_number": 16, "onset_of_direct_absorption_at_1_per_μm_eV": 3.92, "onset_above_band_gap_eV": 0.24, "onset_of_direct_absorption_at_10_per_μm_eV": 4.09, "direct_absorption_at_589_nm_per_μm": 0, "efficiency_of_an_ideal_solar_cell_0.5_μm_thick_by_direct_absorption_percent": 0.1}, "ground_state": {"method": "r²SCAN+rVV10", "program": "dft", "energy_above_hull_meV_per_atom": 32, "magnetic_order": "none"}, "notes_on_the_results": {"notes": ["Every transition is moved up by 0.51 eV, which makes the least direct gap 3.87 eV, as in HSE06. The band gap in HSE06 is 3.68 eV, and without phonons nothing is absorbed between the two.", "The transition across r²SCAN+rVV10's least direct gap, at M, is weak: its Kane energy 2|p|²/m is 0.42 eV, as a mean over polarisations (0.19 across c and 0.88 along c). The first transition at that point whose mean Kane energy is 1 eV or more lies 0.12 eV higher.", "The polarisations' onsets lie close together: their spread, from where one reaches 1 per μm to where all do, is 0.08 eV.", "Up to 11 eV, the mean ε₂, smoothed by 0.1 eV, has peaks of 5.4 at 4.6 eV, 9.6 at 6.6 eV and 2.2 at 10.6 eV.", "Spin–orbit coupling, which is left out, narrows the least direct gap by 0.18 eV, and may move the onsets by as much."]}, "run_times": {"this_property": ["HSE06 single point with band energies (5 atoms, 36 k-points, bands at 3 k-points): 17 s on 16 vCPUs (Intel Xeon Platinum 8259CL).", "r²SCAN+rVV10 single point with independent-particle optics (5 atoms, 144 k-points, 69 bands, k·p interpolation between the k-points): 47 s on 4 vCPUs (Intel Xeon).", "r²SCAN+rVV10 single point with independent-particle optics (5 atoms, 144 k-points, 1 k-point for the optics, 24 empty bands): 24 s on 4 vCPUs (Intel Xeon).", "Together these used 9.3 vCPU-minutes."]}}